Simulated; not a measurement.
{"material": "amorphous SiO₂/largely crystalline HfO₂ with an oxide layer of 75% Nb and 25% Ac", "family": "dipole layers between amorphous silica and largely crystalline hafnia", "design": {"dopant": "Ac", "codopant": "Nb", "share": 75}, "added_cations_1e14_per_cm2": {"Ac": 1.81, "Nb": 5.44}, "method": "Learned potentials made this structure. NEP89 quenched the two films, and PET-MAD relaxed them, and then, with every mass set to 25 u, melted the middle of the stack at 5000 K, held it at 3200 K for 4.5 ps, cooled it to 1400 K in 9 ps and then to 100 K, and relaxed it. r²SCAN at 500 eV (PAW, Γ point, dipole correction) then relaxed it for up to 12 steps, towards 0.12 eV/Å. Atoms tagged 0 stayed where the potentials put them, and those tagged 2 moved as one body. The undoped stacks' and crystalline oxides' values were calculated beforehand in the DFT code, with the same PAW files. A threshold shift is the vacuum step of a blank, which is the same stack with a layer of HfO₂, less this stack's.", "check_against_measurements": "This method missed its check: for six elements, differences between mean shifts were 0.32 V off, where 0.25 was allowed and predicting no change gives 0.44. That supports a large change's direction, and not its size. The other quantities are unchecked. No measured shift was compared for Ac. No measured shift was compared for Nb.", "limits": "There is no silicon channel, gate metal or fixed charge, and the layer was put at the interface by hand. The potentials have no explicit long-range electrostatics. PET-MAD's energies favour large dipoles more than r²SCAN's do, so it probably exaggerates differences between layers. The slab's free faces can set its gap. The melt's height is fixed by an assumed volume for each oxide, which the added thickness mostly repeats.", "note": "This is one small glass. Its step scatters from glass to glass by 0.6 to 1.2 V, depending on the layer, so only the mean of many is a prediction. A state's shares are as the DFT code divides it among the atoms, and another division would give other shares.", "zero_of_the_shifts": "The blank only adds HfO₂ to HfO₂, which should shift nothing, yet its vacuum step lies 0.26 ± 0.05 V from that of the stack with no layer, for an unknown cause. So the zero of these shifts is unsure by about that much, and those from the blank were mostly more negative than the measured ones. This layer's mean shift is negative from the blank and positive from the stack with no layer, so the calculation doesn't show which way it moves a threshold.", "threshold_shift_of_all_cells_V": {"mean": -0.181, "standard_error": 0.074, "cells": 128, "mean_from_the_stack_with_no_layer": 0.084}, "r2SCAN": {"vacuum_step_hafnia_less_silica_eV": -1.252, "slab_gap_eV": 3.454, "highest_filled_state_shares": {"O": 0.96, "Si": 0.0, "Hf": 0.03, "Nb": 0.01, "Ac": 0.0}, "lowest_empty_state_shares": {"O": 0.31, "Si": 0.01, "Hf": 0.01, "Nb": 0.67, "Ac": 0.0}, "threshold_shift_V": -0.525, "largest_force_left_eV_per_angstrom": 0.202, "dopants": {"Ac": {"effective_coordination_number": 6.14, "oxygen_bond_angstrom": 2.556, "share_of_its_oxygens_on_Si": 0.08, "share_of_its_oxygens_on_Hf": 0.77}, "Nb": {"effective_coordination_number": 4.62, "oxygen_bond_angstrom": 1.909, "share_of_its_oxygens_on_Si": 0.22, "share_of_its_oxygens_on_Hf": 0.48}}, "Si_O_Si_bridges": 44, "oxygens_on_one_Si": 8, "O_O_bonds": 0}, "structure_from_the_learned_potentials": {"cell_angstrom": [10.5, 10.5, 30.0], "elements": "O O Si O Si Si Si O O O O Si O O O O O O O Si O Si O Si O Si Si O O Si O Si O O O O O Si O O Si O Si Si O O Si O O O O Si Si O O O Si O Si O O O O O O O O Si O Si Si O O O O O Hf O O Hf Hf Hf O O Hf O O O O O Hf O O Hf Hf Hf Hf O O O O O Hf O Hf O O O Hf O O O O O O O Hf Hf Hf Hf Hf O Hf Hf O O O O O O Hf O O Hf O O O Hf O O Hf O O O O O Nb O O O O Ac O O O Nb Nb O O O O O Nb O O Nb O O Nb Ac", "tags": "10101110010010010110101010010010010000111011101000000100111001110110001011212111111121122221121212111121122121122222111111212111111121111221111111111111111111111111111111", "positions_angstrom": [[3.527, 1.169, 9.824], [4.858, 1.587, 7.524], [4.955, 6.81, 9.418], [4.294, 5.002, 6.602], [1.766, 2.721, 12.091], [3.374, 0.56, 11.294], [1.983, 9.531, 13.15], [9.667, 4.363, 6.007], [8.791, 8.791, 8.15], [3.002, 1.684, 12.395], [9.619, 6.216, 7.67], [8.195, 3.984, 6.627], [7.046, 2.477, 13.055], [8.882, 0.385, 5.055], [7.023, 5.058, 6.271], [9.584, 4.785, 10.187], [2.601, 3.229, 5.791], [4.751, 10.332, 11.696], [8.83, 2.378, 10.616], [2.325, 1.642, 5.891], [0.864, 8.281, 12.979], [7.65, 1.052, 5.901], [1.194, 10.312, 14.332], [9.894, 7.629, 8.406], [5.782, 8.32, 12.976], [5.708, 5.776, 6.859], [1.197, 8.036, 6.13], [10.388, 6.053, 12.271], [0.794, 8.129, 7.728], [0.125, 5.529, 6.576], [4.136, 5.901, 10.488], [8.999, 10.402, 8.156], [2.305, 1.253, 7.495], [2.172, 9.968, 11.587], [0.942, 1.291, 5.149], [7.701, 0.554, 7.453], [5.988, 5.991, 8.447], [3.509, 1.893, 8.401], [5.865, 7.812, 10.319], [8.01, 8.66, 11.683], [2.743, 5.503, 11.191], [0.524, 9.231, 5.278], [6.637, 7.733, 11.745], [4.945, 9.687, 13.191], [0.696, 6.248, 14.773], [8.339, 3.732, 8.224], [1.042, 6.622, 13.27], [3.242, 3.494, 8.411], [4.696, 9.592, 6.967], [5.389, 7.23, 6.197], [7.774, 2.646, 5.848], [4.857, 0.524, 6.266], [4.173, 8.086, 6.875], [7.041, 4.073, 10.636], [3.883, 7.493, 8.369], [3.593, 0.827, 5.282], [8.425, 3.731, 9.837], [3.46, 9.206, 13.734], [10.471, 6.011, 10.656], [1.544, 5.079, 7.236], [6.196, 0.616, 5.368], [9.933, 0.228, 12.044], [2.624, 3.94, 11.449], [9.938, 7.392, 10.003], [0.556, 6.672, 5.51], [9.552, 0.267, 9.6], [1.521, 5.922, 10.212], [10.387, 0.167, 5.635], [2.803, 8.039, 6.014], [2.924, 4.26, 7.006], [9.98, 1.257, 10.788], [10.269, 0.291, 7.246], [8.755, 2.255, 15.193], [8.47, 1.012, 22.203], [6.091, 4.488, 23.121], [5.242, 4.486, 13.351], [1.816, 6.234, 24.098], [5.062, 6.25, 21.62], [1.747, 4.69, 16.906], [1.526, 6.369, 20.329], [7.106, 6.117, 18.121], [3.379, 4.552, 18.132], [8.945, 7.665, 14.111], [8.493, 7.801, 22.126], [9.501, 0.986, 23.876], [7.627, 2.654, 20.568], [0.568, 0.96, 20.91], [6.089, 0.988, 23.128], [8.287, 2.736, 24.222], [3.146, 7.986, 24.059], [6.979, 6.24, 22.503], [3.089, 8.112, 20.347], [10.434, 6.702, 18.898], [1.816, 9.732, 24.101], [4.079, 7.993, 22.214], [6.979, 2.737, 22.503], [1.371, 2.88, 20.441], [8.285, 6.23, 24.218], [7.834, 6.22, 20.177], [3.029, 4.513, 20.245], [9.608, 5.467, 16.546], [0.399, 4.678, 20.674], [9.503, 4.486, 23.863], [10.003, 2.677, 19.495], [0.888, 6.577, 17.006], [3.142, 0.984, 24.049], [0.064, 2.728, 23.159], [7.82, 9.679, 20.655], [6.979, 9.738, 22.506], [8.448, 4.521, 22.108], [2.56, 6.252, 22.211], [8.284, 9.732, 24.229], [0.064, 6.233, 23.162], [0.063, 9.732, 23.171], [6.088, 7.988, 23.13], [0.776, 4.481, 24.936], [4.066, 4.501, 22.172], [4.097, 0.984, 22.213], [6.395, 1.595, 17.636], [8.809, 4.225, 20.05], [8.861, 9.832, 17.367], [8.264, 4.69, 13.893], [9.501, 7.986, 23.871], [9.027, 8.014, 20.091], [3.144, 4.488, 24.048], [0.498, 8.068, 20.935], [3.116, 0.956, 20.265], [2.57, 9.776, 22.238], [7.909, 8.104, 18.257], [7.703, 4.262, 18.352], [1.347, 9.801, 16.318], [5.049, 9.741, 21.631], [0.776, 0.986, 24.945], [9.05, 0.953, 20.253], [10.254, 8.465, 16.61], [5.029, 0.215, 18.152], [2.519, 2.764, 22.205], [1.815, 2.733, 24.096], [0.775, 7.98, 24.943], [7.211, 0.209, 16.363], [1.533, 9.749, 20.403], [2.346, 8.022, 16.485], [10.338, 0.566, 16.757], [5.009, 2.743, 21.662], [6.062, 2.49, 15.771], [3.14, 2.944, 14.908], [8.662, 6.081, 15.093], [9.944, 9.758, 19.232], [4.41, 4.939, 16.323], [8.405, 10.226, 14.096], [7.119, 6.387, 16.051], [0.673, 2.812, 15.647], [5.673, 0.24, 14.118], [4.642, 2.74, 18.103], [2.502, 6.26, 12.641], [9.284, 9.17, 12.94], [4.703, 3.701, 15.043], [2.458, 6.397, 18.507], [0.846, 3.054, 13.33], [5.195, 6.081, 18.478], [2.139, 2.762, 18.555], [7.039, 6.236, 12.133], [3.33, 1.204, 18.309], [0.898, 2.033, 10.849], [2.662, 0.928, 16.582], [6.924, 4.331, 12.531], [2.185, 9.91, 18.459], [8.024, 0.948, 18.525], [7.353, 1.314, 14.586], [4.126, 8.214, 18.141]]}, "structure_after_r2SCAN": {"cell_angstrom": [10.5, 10.5, 30.0], "elements": "O O Si O Si Si Si O O O O Si O O O O O O O Si O Si O Si O Si Si O O Si O Si O O O O O Si O O Si O Si Si O O Si O O O O Si Si O O O Si O Si O O O O O O O O Si O Si Si O O O O O Hf O O Hf Hf Hf O O Hf O O O O O Hf O O Hf Hf Hf Hf O O O O O Hf O Hf O O O Hf O O O O O O O Hf Hf Hf Hf Hf O Hf Hf O O O O O O Hf O O Hf O O O Hf O O Hf O O O O O Nb O O O O Ac O O O Nb Nb O O O O O Nb O O Nb O O Nb Ac", "tags": "10101110010010010110101010010010010000111011101000000100111001110110001011212111111121122221121212111121122121122222111111212111111121111221111111111111111111111111111111", "positions_angstrom": [[3.551, 1.189, 9.82], [4.858, 1.587, 7.524], [4.972, 6.853, 9.406], [4.294, 5.002, 6.602], [1.777, 2.827, 12.036], [3.396, 0.64, 11.307], [1.983, 9.645, 13.151], [9.667, 4.363, 6.007], [8.791, 8.791, 8.15], [2.99, 1.777, 12.371], [9.619, 6.216, 7.67], [8.195, 3.984, 6.627], [6.509, 2.854, 13.449], [8.882, 0.385, 5.055], [7.023, 5.058, 6.271], [9.526, 4.835, 10.223], [2.601, 3.229, 5.791], [4.782, 10.446, 11.727], [8.816, 2.411, 10.63], [2.325, 1.642, 5.891], [0.857, 8.425, 12.954], [7.65, 1.052, 5.901], [1.256, 10.44, 14.361], [9.894, 7.629, 8.406], [5.781, 8.37, 12.898], [5.708, 5.776, 6.859], [1.197, 8.036, 6.13], [10.39, 6.158, 12.274], [0.794, 8.129, 7.728], [0.125, 5.529, 6.576], [4.151, 5.998, 10.508], [8.999, 10.402, 8.156], [2.305, 1.253, 7.495], [2.194, 10.059, 11.584], [0.942, 1.291, 5.149], [7.701, 0.554, 7.453], [5.988, 5.991, 8.447], [3.509, 1.893, 8.401], [5.858, 7.938, 10.224], [7.978, 8.872, 11.569], [2.749, 5.592, 11.192], [0.524, 9.231, 5.278], [6.658, 7.894, 11.635], [4.95, 9.732, 13.191], [0.683, 6.46, 14.75], [8.339, 3.732, 8.224], [1.04, 6.786, 13.236], [3.242, 3.494, 8.411], [4.696, 9.592, 6.967], [5.389, 7.23, 6.197], [7.774, 2.646, 5.848], [4.857, 0.524, 6.266], [4.173, 8.086, 6.875], [6.997, 4.076, 10.677], [3.883, 7.493, 8.369], [3.593, 0.827, 5.282], [8.383, 3.763, 9.858], [3.46, 9.247, 13.698], [10.454, 6.043, 10.664], [1.544, 5.079, 7.236], [6.196, 0.616, 5.368], [10.014, 0.344, 12.053], [2.693, 4.025, 11.438], [9.936, 7.421, 10.0], [0.556, 6.672, 5.51], [9.564, 0.314, 9.589], [1.502, 5.938, 10.208], [10.387, 0.167, 5.635], [2.803, 8.039, 6.014], [2.924, 4.26, 7.006], [10.008, 1.325, 10.763], [10.269, 0.291, 7.246], [8.778, 2.321, 14.973], [8.403, 1.204, 22.245], [6.03, 4.684, 23.161], [5.218, 5.046, 13.312], [1.755, 6.43, 24.138], [5.01, 6.45, 21.656], [1.976, 4.903, 16.793], [1.514, 6.517, 20.341], [7.112, 6.307, 18.168], [3.512, 4.742, 18.104], [8.966, 7.816, 14.048], [8.432, 7.999, 22.174], [9.44, 1.182, 23.916], [7.594, 2.867, 20.604], [0.527, 1.128, 20.97], [6.028, 1.183, 23.168], [8.226, 2.931, 24.263], [3.084, 8.182, 24.1], [6.918, 6.436, 22.543], [3.027, 8.298, 20.39], [10.411, 6.78, 18.917], [1.755, 9.927, 24.142], [4.015, 8.189, 22.262], [6.918, 2.933, 22.544], [1.372, 3.042, 20.459], [8.224, 6.426, 24.258], [7.778, 6.415, 20.239], [3.019, 4.688, 20.283], [9.807, 5.393, 16.436], [0.396, 4.839, 20.759], [9.442, 4.682, 23.903], [9.984, 2.857, 19.568], [0.942, 6.682, 17.026], [3.08, 1.18, 24.089], [0.003, 2.924, 23.2], [7.775, 9.86, 20.702], [6.918, 9.934, 22.546], [8.396, 4.726, 22.156], [2.511, 6.446, 22.255], [8.224, 9.928, 24.269], [0.002, 6.429, 23.202], [0.002, 9.928, 23.211], [6.028, 8.184, 23.17], [0.715, 4.677, 24.976], [4.006, 4.697, 22.207], [4.032, 1.184, 22.257], [6.324, 1.708, 17.746], [8.829, 4.43, 20.11], [8.868, 9.987, 17.42], [8.213, 4.897, 13.872], [9.44, 8.182, 23.912], [8.983, 8.193, 20.154], [3.082, 4.684, 24.088], [0.449, 8.218, 20.956], [3.033, 1.175, 20.291], [2.51, 9.966, 22.277], [7.884, 8.282, 18.329], [7.817, 4.516, 18.376], [1.317, 9.949, 16.351], [4.99, 9.939, 21.67], [0.715, 1.182, 24.985], [9.015, 1.149, 20.304], [10.235, 8.582, 16.65], [4.93, 0.347, 18.142], [2.475, 2.949, 22.252], [1.754, 2.929, 24.136], [0.714, 8.176, 24.983], [7.25, 0.364, 16.4], [1.473, 9.915, 20.428], [2.332, 8.182, 16.508], [10.305, 0.709, 16.759], [4.96, 2.933, 21.706], [6.052, 2.554, 15.938], [3.291, 3.116, 14.723], [8.835, 6.2, 15.079], [9.926, 9.929, 19.292], [4.654, 4.861, 16.316], [8.281, 10.374, 13.984], [7.372, 6.572, 16.125], [0.755, 2.978, 15.59], [5.65, 0.245, 14.18], [4.637, 2.876, 18.279], [2.487, 6.383, 12.614], [9.214, 9.317, 12.9], [4.876, 3.804, 14.855], [2.457, 6.542, 18.541], [0.845, 3.219, 13.246], [5.176, 6.198, 18.455], [2.093, 2.975, 18.546], [7.158, 6.4, 11.931], [3.245, 1.411, 18.323], [0.911, 2.143, 10.781], [2.572, 1.163, 16.586], [6.846, 4.6, 12.535], [2.139, 10.103, 18.472], [7.996, 1.092, 18.58], [7.255, 1.442, 14.68], [4.088, 8.397, 18.197]]}, "run_times": ["melt and quench of 2 cells with the learned potential PET-MAD, 64 runs (170 atoms): 3,037 to 6,193 s each on 4 vCPUs (AMD EPYC, Intel Xeon).", "r²SCAN relaxation, 128 runs (170 atoms): 350 to 2,711 s each on 16 vCPUs (AMD EPYC, Intel Xeon).", "HSE06 single point, 4 runs (170 atoms): 1,071 to 3,193 s each on 16 vCPUs (AMD EPYC, Intel Xeon)."]}